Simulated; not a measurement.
{"formula": "Rh2PdAl8", "space_group": "P-1", "property": "electric field gradients and quadrupole couplings", "method": {"name": "r²SCAN", "program": "our DFT code", "known_error": "In our tests on 74 crystals, 83 quadrupole couplings of various elements lay typically 10% from the measured ones, and within 25% four times in five, though small ones can be far off."}, "notes": ["The gradients are for atoms at rest. Vzz is the tensor's principal value of largest size. A coupling is the size of eQVzz/h, for the isotope's tabulated quadrupole moment Q (Stone, IAEA, INDC(NDS)-0833, 2021). A site's number counts its element's sites in the structure's order.", "The gradient at Pd is what is left of large parts that cancel. In our repeats of gradients over 0.3 × 10²¹ V/m² that passed our other checks, our DFT code's and VASP's sizes differed by over a quarter at 3 of 36 sites of Pd and 12 of 55 of Pt.", "The remaining notes are on the crystal's structure and ground state.", "The crystal's structure is within 0.1 Å of space group C2/m."], "caution": "Some of these results are doubtful; see the notes after them.", "structure": {"cell": {"a": 4.724, "b": 5.19, "c": 7.632, "alpha": 69.57, "beta": 72.04, "gamma": 89.06}, "sites": [["Rh", "2i", 0.3394, 0.3377, 0.3244], ["Pd", "1a", 0, 0, 0], ["Al", "2i", 0.1726, 0.4339, 0.6422], ["Al", "2i", 0.1803, 0.9232, 0.6444], ["Al", "2i", 0.252, 0.438, -0.0008], ["Al", "2i", 0.3972, 0.8954, 0.2084]], "relaxed_in": "r²SCAN", "starting_structure": "a calculated one from the Alexandria database"}, "values": {"sites": {"Rh": {"Vzz_1e21_V_per_m2": -1.96, "asymmetry": 0.94}, "Pd": {"Vzz_1e21_V_per_m2": 2.16, "asymmetry": 0.11, "isotope": "105Pd", "quadrupole_coupling_size_MHz": 34.4, "highest_NQR_line_MHz": 10.3}, "Al1": {"Vzz_1e21_V_per_m2": -2.14, "asymmetry": 0.57, "Vzz_axis": "at 37° to its shortest bond (to Rh)", "isotope": "27Al", "quadrupole_coupling_size_MHz": 7.6, "highest_NQR_line_MHz": 2.16}, "Al2": {"Vzz_1e21_V_per_m2": -2.11, "asymmetry": 0.57, "Vzz_axis": "at 38° to its shortest bond (to Rh)", "isotope": "27Al", "quadrupole_coupling_size_MHz": 7.48, "highest_NQR_line_MHz": 2.12}, "Al3": {"Vzz_1e21_V_per_m2": 3.92, "asymmetry": 0.76, "Vzz_axis": "at 86° to its shortest bond (to Al)", "isotope": "27Al", "quadrupole_coupling_size_MHz": 13.9, "highest_NQR_line_MHz": 3.82}, "Al4": {"Vzz_1e21_V_per_m2": -1.51, "asymmetry": 0.05, "Vzz_axis": "along b", "isotope": "27Al", "quadrupole_coupling_size_MHz": 5.35, "highest_NQR_line_MHz": 1.61}}}, "ground_state": {"method": "r²SCAN", "program": "our DFT code", "energy_above_hull_meV_per_atom": 101, "magnetic_order": "none"}, "notes_on_the_results": {"notes": ["By Löwdin's projections, Al1's p orbital along the axis of Vzz holds 0.77 electrons, and the two across it 0.70 each on average; Al2's p orbital along the axis of Vzz holds 0.77 electrons, and the two across it 0.71 each on average; Al3's p orbital along the axis of Vzz holds 0.62 electrons, and the two across it 0.78 each on average. These counts move charge from anions to cations, so they compare only between sites with like neighbours, and to about 0.03 electron. In our tests an imbalance of under 0.2 electron followed the gradient poorly.", "At Rh and Pd, a coarser mesh of k-points may change the gradient by up to a quarter, or by 0.04 × 10²¹ V/m² where it is small.", "Where the asymmetry is near 1, Vzz's sign and axis say little."]}, "run_times": {"this_property": ["Our DFT code, r²SCAN single point with electric field gradients, 2 runs (11 atoms): 13 s (630 k-points) and 30 s (1,296 k-points) on 16 vCPUs (AMD EPYC).", "Our DFT code, r²SCAN single point (11 atoms, 630 k-points): 19 s on 16 vCPUs (AMD EPYC).", "Together these used 17 vCPU-minutes."]}}